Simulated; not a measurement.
{"formula": "Na6CdCl8", "space_group": "Fm-3m", "property": "infrared spectrum", "method": {"name": "r²SCAN, from the harmonic vibrations at Γ and the Born charges", "program": "dft", "known_error": "In our tests of r²SCAN on 200 measured infrared and Raman lines of 41 crystals, half of the frequencies were within 1.6% and nine in ten within 7%, soft ones worst, but no intensity was compared with a measurement."}, "notes": ["By symmetry, the optical modes are A1g + Eg + 2T2g, seen in Raman spectra alone; 6T1u, seen in infrared spectra alone; and A2u + Eu + T1g + 3T2u, seen in neither.", "Only a few kinds of bond are examined in naming a mode's motion, so it may also stretch others.", "The lines are at their harmonic, transverse frequencies. Stability away from Γ wasn't calculated. Intensities are areas, averaged over directions and for a mole of the formula as it's written. A relative one has the largest as 100, and is null where symmetry forbids the line. Only the main shares of the kinetic energy are given.", "The remaining notes are on the crystal's structure and ground state.", "The gap of a halide in r²SCAN is typically 25 to 35% too narrow, by our tests."], "structure": {"cell": {"a": 11.217}, "sites": [["Na", "24d", 0, 0.25, 0.25], ["Cd", "4a", 0, 0, 0], ["Cl", "8c", 0.25, 0.25, 0.25], ["Cl", "24e", 0.2361, 0, 0]], "relaxed_in": "r²SCAN", "starting_structure": "a calculated one from the Materials Project"}, "values": {"infrared_active_lines": 6, "strongest_line_cm-1": 171, "its_intensity_km_per_mol": 1434, "total_intensity_km_per_mol": 1800, "highest_polar_longitudinal_frequency_cm-1": 253, "lines": [{"frequency_cm-1": 72, "symmetry": "T1u", "relative_intensity": 0, "raman_active": false, "kinetic_energy": "Cd 46%, Cl 32%, Na 22%"}, {"frequency_cm-1": 81, "symmetry": "T2u", "relative_intensity": null, "raman_active": false, "kinetic_energy": "Na 52%, Cl 48%"}, {"frequency_cm-1": 121, "symmetry": "T1g", "relative_intensity": null, "raman_active": false, "kinetic_energy": "Cl 100%", "motion": "turns CdCl₆ groups"}, {"frequency_cm-1": 125, "symmetry": "T2g", "relative_intensity": null, "raman_active": true, "kinetic_energy": "Cl 100%"}, {"frequency_cm-1": 126, "symmetry": "T1u", "relative_intensity": 1, "raman_active": false, "kinetic_energy": "Na 49%, Cl 42%"}, {"frequency_cm-1": 133, "symmetry": "Eg", "relative_intensity": null, "raman_active": true, "kinetic_energy": "Cl 100%", "motion": "stretches Cd–Cl antisymmetrically"}, {"frequency_cm-1": 137, "symmetry": "T2u", "relative_intensity": null, "raman_active": false, "kinetic_energy": "Na 93%"}, {"frequency_cm-1": 142, "symmetry": "Eu", "relative_intensity": null, "raman_active": false, "kinetic_energy": "Na 100%"}, {"frequency_cm-1": 171, "symmetry": "T1u", "relative_intensity": 100, "raman_active": false, "kinetic_energy": "Na 53%, Cl 41%"}, {"frequency_cm-1": 179, "symmetry": "T1u", "relative_intensity": 22, "raman_active": false, "kinetic_energy": "Na 54%, Cl 45%"}, {"frequency_cm-1": 181, "symmetry": "T2g", "relative_intensity": null, "raman_active": true, "kinetic_energy": "Cl 100%", "motion": "bends CdCl₆ groups"}, {"frequency_cm-1": 183, "symmetry": "T2u", "relative_intensity": null, "raman_active": false, "kinetic_energy": "Na 54%, Cl 46%"}, {"frequency_cm-1": 192, "symmetry": "T1u", "relative_intensity": 2, "raman_active": false, "kinetic_energy": "Cl 53%, Na 46%"}, {"frequency_cm-1": 213, "symmetry": "T1u", "relative_intensity": 0, "raman_active": false, "kinetic_energy": "Na 50%, Cl 33%, Cd 17%"}, {"frequency_cm-1": 216, "symmetry": "A1g", "relative_intensity": null, "raman_active": true, "kinetic_energy": "Cl 100%", "motion": "stretches Cd–Cl symmetrically"}, {"frequency_cm-1": 222, "symmetry": "A2u", "relative_intensity": null, "raman_active": false, "kinetic_energy": "Na 100%"}]}, "ground_state": {"method": "r²SCAN", "program": "dft", "energy_above_hull_meV_per_atom": 0, "magnetic_order": "none"}, "notes_on_the_results": {"notes": ["The Born charges, as means over directions and each element's atoms, are 1.08 for Na, 2.12 for Cd and −1.08 for Cl. A flat surface's strongest phonon polariton, at which the permittivity is −1, lies at 234 cm⁻¹."]}, "run_times": {"this_property": ["r²SCAN DFPT Γ-point phonons, permittivity and Born charges with their ground state (15 atoms, 3×3×3 k-mesh, further k-points of its own for the field's response): 25 s on 16 vCPUs (AMD EPYC)."]}}